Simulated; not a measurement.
{"step": "Rh(acac)(CO)2* → Rh(CO)2* + acac*", "covered_by": "H*, 20 in the cell, or 11.2 a nm²", "abbreviations": {"acac": "acetylacetonate, C5H7O2"}, "face": "Rh(211)", "about": "Part of a network of reactions for the thermal atomic layer deposition of Rh on itself. The slab was cut from the crystal at rev-vdW-DF2's lattice (a = 3.811 Å), and is 8.4 Å thick, with its lowest 50% of atoms held. It has (111) terraces three atoms wide, between (100) steps. In rev-vdW-DF2's tests of this slab with Cl, CO and an adatom, a finer k-mesh than the energies' moved an energy of adsorption by up to 0.02 eV (1.3%), a wider cell (where the site was the same) by 0.006 eV (0.4%), and more held layers by 0.03 eV (1.7%), where the percentages are of those energies' mean size. The clean slab has no moment in rev-vdW-DF2, but r²SCAN+rVV10 has a magnetic state that is 2 meV an atom lower, which isn't used.", "method": "Plane-wave PAW DFT in our DFT code. rev-vdW-DF2 made the structures and vibrations, from starts that learned potentials proposed, and r²SCAN+rVV10, optB88-vdW and RPBE are single points on those structures. optB88-vdW is close kin to rev-vdW-DF2, so their agreement shows little. RPBE has no dispersion, so it binds large fragments too weakly, to the slab and to each other. A star marks what is adsorbed. Energies are electronic, with no zero-point energy unless they say so. PET-MAD ran with D3 dispersion. The slab is Rh120, with its lowest 60 atoms held, in a cell of 1.78 nm² by 25 Å, with a dipole correction. Its k-mesh is 2×2 shifted for structures and 2×2 shifted for energies, which are extrapolated from a Gaussian smearing of 0.2 eV. Each energy had a search for lower electronic states. rev-vdW-DF2's also tested for a magnet, and the other methods have spin only where it found one. In a bond or a structure the slab's atoms are marked (s) and the layer's (l), and z is from the slab's highest atom under the layer alone. Atoms count as bonded within 1.22 times the sum of their covalent radii plus 0.1 Å, and hollows of different stacking aren't told apart. Wavenumbers are with the slab held still, so by the reduced mass the stretch of a bond to one of its atoms is too low, by up to about half where that atom is much the lighter. The layer is held still too, so the stretch of a heavy atom's bond to one of its light atoms can be several times too low. The layer's copies are spectators, and whatever the equation names is added to them. Every structure has that same count, which stay whole on the slab but are arranged anew, and its energy is taken against the layer alone, as its own search arranged it, which needn't be the lowest way. What is added can squeeze the spectators into the rest of a small cell, which can cost more than on a wide face at this coverage. Only a metal atom that is added, bare or in a complex, may bond to spectators, and not if one of its ligands is their like. Any other bond to one counts as another species, and so as another step. Whether such a layer would form, or last at a process's temperature, isn't tested here. Each reactant and product is at its lowest found, in a cell of its own with the whole layer. But Rh(acac)(CO)2* was sought by landing the free molecule, so a lower form may lie behind a barrier. A path may pass through such a form, and the values still count from the given one.", "the_layer_alone_in_rev-vdW-DF2": {"copies_by_their_bonds": {"H to 2 Rh": 10, "H to 3 Rh": 10}}, "search": "The learned potential PET-MAD began 32 scans, tried tops in 64 further arrangements of the spectators, and refined the lowest. DFT tried 3 of its lowest paths, and a lower one may exist. Moves between sites, of the spectators too, are taken to be faster than the step.", "known_errors": ["Against 15 barriers of small molecules on Ru, Rh, Ir and NiAl, derived from measurements (three are those of functionals that match molecular beams, one of them RPBE), the mean absolute error was 0.41 eV (46% of the mean size) in rev-vdW-DF2, 0.50 (55%) in r²SCAN+rVV10, 0.35 (39%) in optB88-vdW and 0.16 (18%) in RPBE. On average rev-vdW-DF2 put the 7 from the gas 0.56 eV (77%) too low, the 5 splittings on the surface 0.29 eV (31%) too low and the 3 recombinations 0.28 eV (22%) too high. In rev-vdW-DF2, 29 differences between them of over 0.2 eV (0.87 on average) were 58% off, and 86% had the right sign. So rev-vdW-DF2 missed our pass mark (0.2 eV and 25%, with differences under 50% off and 85% right in sign). RPBE met it. Trends between faces are barely tested. No measured case had a halogen, a precursor or a large ligand, or was on Mo or a silicide.", "In all 26 whole reactions that were checked against tabulated enthalpies (of metal halides, carbonyls and RuO₄), all four methods put the way from the gaseous precursor to the film too far uphill, by a mean 1.6 to 1.9 eV a molecule (47% to 57% of the mean size). Their spread doesn't show this error, and how it's shared among the steps is unknown.", "That check is of clean faces. Among spectators only two values were checked, water's binding among O on Ru and CO's barrier to burning among O on Rh (with 0.44 of a layer, against the measured 0.5), and the mean absolute error was 0.18 eV (20% of the mean size) in rev-vdW-DF2, 0.33 (37%) in r²SCAN+rVV10, 0.18 (21%) in optB88-vdW and 0.27 (30%) in RPBE. These are too few for a pass.", "A lower arrangement may exist. A fragment that is no step's reactant has seldom had such a start.", "Of 161 random states and tops on covered faces, a search twice as long from another seed found one lower by over 0.1 eV for 29 (18%), by 1.12 eV at most, and only a higher one for 25. It found one for 1 of the 2 that had none.", "In 14 random cases with no spin in the narrower cells, VASP's r²SCAN+rVV10 gave the saddles' heights over their two ends within 0.008 eV of this program's on average (1.0% of their mean size), and 0.04 eV at worst."], "outcome": "The top is a saddle that was converged on DFT's forces, with a negative curvature along its mode. DFT relaxations from its two sides gave the structures before and after it. Those could stop at 0.05 eV/Å, so either may be a shelf and no true minimum.", "top_above_the_reactants_eV": {"covered": {"rev-vdW-DF2": 0.36, "r²SCAN+rVV10": 0.36, "optB88-vdW": 0.4, "RPBE": 0.4, "range": "0.04 eV, 11% of their mean size (0.04 eV without RPBE)"}, "clean": {"rev-vdW-DF2": 0.33, "r²SCAN+rVV10": 0.34, "optB88-vdW": 0.36, "RPBE": 0.39}}, "top_above_the_free_molecule_eV": {"covered": {"rev-vdW-DF2": -2.65, "r²SCAN+rVV10": -3.39, "optB88-vdW": -2.45, "RPBE": 0.06, "range": "3.45 eV, 161% of their mean size (0.94 eV without RPBE)", "signs": "differ, but only by RPBE's"}, "clean": {"rev-vdW-DF2": -3.79, "r²SCAN+rVV10": -4.43, "optB88-vdW": -3.72, "RPBE": -1.3}}, "rise_of_the_top_from_the_clean_face_eV": {"rev-vdW-DF2": 1.14, "r²SCAN+rVV10": 1.04, "optB88-vdW": 1.26, "RPBE": 1.35, "range": "0.31 eV, 26% of their mean size (0.22 eV without RPBE)", "signs": "agree"}, "entrance": "PET-MAD pressed the molecule through the layer onto the slab and lifted it off in several ways, and DFT relaxed only the highest point of the lowest one or two, with the height of its centre held and springs that keep its bonds from stretching far, which can raise it. A point whose layer then moved by over 0.8 Å is passed over, so the easiest way in may be lower. It lay 3.1 Å from the slab, and at -0.66 eV against the free molecule in rev-vdW-DF2. So no clear barrier over the gas was seen, but the potential may hide one further in.", "rates": {"about": "By transition-state theory, at kT/h over the highest in free energy of the top and the two sides, with no tunnelling, diffusion or count of equivalent paths. Where two fragments meet, a constant is per site, and is to be multiplied by both coverages. The adsorbate's atoms vibrate harmonically on a rigid slab, with imaginary modes and those under 50 cm⁻¹ raised to that, which understates the entropy of what is loosely bound. They leave out the layer's own vibrations and the entropy of its arrangements. The products apart have no energy here, so no rise to them is counted.", "°C": [200, 300, 400], "forward": {"rev-vdW-DF2_zero_point_change_to_the_top_eV": -0.03, "rev-vdW-DF2_prefactor_over_the_top_at_300_°C_per_s": "3.4e+12", "log10_rate_constant_per_s": {"rev-vdW-DF2": [9.0, 9.6, 10.1], "r²SCAN+rVV10": [9.0, 9.6, 10.1], "optB88-vdW": [8.5, 9.2, 9.7], "RPBE": [8.6, 9.3, 9.8], "range": [0.5, 0.4, 0.4], "range_without_RPBE": [0.5, 0.4, 0.4]}}, "from_the_gas": {"about": "Of an ideal gas that is trapped at every collision, and then either leaves or takes this step, on 15 sites a nm². It assumes a free way to where the path begins, which may be a ready hole in the layer, so the real chance may be orders of magnitude lower.", "collisions_per_site_and_s_at_10_Pa": [5000.0, 4600.0, 4200.0], "log10_chance_per_collision_if_the_way_in_is_free": {"rev-vdW-DF2": [0.0, 0.0, 0.0], "r²SCAN+rVV10": [0.0, 0.0, 0.0], "optB88-vdW": [0.0, 0.0, 0.0], "RPBE": [-6.4, -6.3, -6.2], "range": [6.4, 6.3, 6.2], "range_without_RPBE": [0.0, 0.0, 0.0]}}}, "in_rev-vdW-DF2": {"apart": {"Rh(acac)(CO)2*": "Rh to 5 Rh; C to 1 Rh (×4); O to 1 Rh"}, "along_the_path": {"before": {"eV_against_the_top_on_the_structures_mesh": -0.36, "parting_Rh1–O7_Å": 2.16, "bonded": "Rh to 5 Rh; C to 1 Rh (×4); O to 1 Rh"}, "top": {"eV_against_the_top_on_the_structures_mesh": 0.0, "parting_Rh1–O7_Å": 2.79, "bonded": "Rh to 5 Rh; C to 1 Rh (×4); O to 1 Rh (×2)"}, "after": {"eV_against_the_top_on_the_structures_mesh": -0.05, "parting_Rh1–O7_Å": 3.33, "bonded": "Rh to 5 Rh; C to 1 Rh (×4); O to 1 Rh (×2)"}}, "at_the_top": {"bonds_to_the_slab_Å": {"Rh1–Rh(s)": [2.68, 2.68, 2.71, 2.72, 2.74], "C6–Rh(s)": [2.2], "O7–Rh(s)": [2.25], "C8–Rh(s)": [2.19], "O15–Rh(s)": [2.07], "C16–Rh(s)": [1.97], "C18–Rh(s)": [1.97]}, "own_bonds_Å": {"C2–C6": 1.5, "C6–O7": 1.34, "C6–C8": 1.45, "C8–C10": 1.44, "C10–C11": 1.5, "C10–O15": 1.27, "Rh1–C16": 2.02, "C16–O17": 1.18, "Rh1–C18": 2.02, "C18–O19": 1.18}, "bader_charge_e": -0.71, "bader_charges_e": {"Rh1": 0.28, "C2": 0.02, "C6": 0.56, "O7": -1.0, "C8": -0.11, "C10": 0.8, "C11": 0.01, "O15": -1.05, "C16": 0.83, "O17": -1.07, "C18": 0.83, "O19": -1.08}, "work_function_eV": {"the_layer_alone": 5.7, "with_it": 5.16}, "wavenumbers_cm-1": "56i 48 53 65 68 78 92 109 117 153 161 184 194 199 224 232 250 304 327 356 363 369 374 383 388 395 490 513 572 638 817 856 902 955 981 991 994 1139 1207 1236 1331 1340 1386 1402 1409 1413 1415 1474 1798 1818 2919 2938 2976 2997 3027 3060 3065", "to_the_nearest_spectators_Å": ["H14–H(l) 2.67", "O15–H(l) 2.87", "C10–H(l) 2.89"], "structure_Å": "Rh1 0.00 0.00 0.88; C2 2.75 -1.35 2.54; H3 3.46 -2.16 2.77; H4 1.95 -1.75 1.90; H5 2.29 -1.00 3.48; C6 3.43 -0.18 1.88; O7 2.60 0.80 1.47; C8 4.84 0.02 2.14; H9 5.32 -0.81 2.67; C10 5.54 1.27 2.25; C11 6.83 1.32 3.00; H12 6.69 0.97 4.04; H13 7.24 2.33 3.00; H14 7.55 0.63 2.52; O15 5.12 2.37 1.75; C16 -1.36 1.24 1.72; O17 -1.35 1.83 2.74; C18 -0.79 -1.64 1.74; O19 -0.61 -2.14 2.79; Rh(s) -0.27 1.29 -1.50; Rh(s) 0.29 -1.33 -1.50; Rh(s) 2.16 0.41 -0.70; Rh(s) -2.39 0.92 0.07; Rh(s) -1.81 -1.80 0.07; Rh(s) 4.58 -0.49 0.03; Rh(s) 3.98 2.16 0.03; H(l) 9.30 0.51 0.50; H(l) 6.32 4.02 -0.27; H(l) 6.88 1.36 -0.30"}}, "doubts": ["Some of these results are doubtful; see the notes after them."], "notes_on_the_results": {"doubts": ["In rev-vdW-DF2 1 of 4 starts of Rh(acac)(CO)2* on the clean face didn't stay as they were. The lowest of those became Rh(CO)2* + acac*, 0.12 eV above the given state, which may be short-lived."]}, "run_times": ["a search for a fragment's layers with the learned potential PET-MAD (162 atoms): 3,652 s on 16 vCPUs (AMD EPYC).", "anneals by molecular dynamics, and relaxations with a learned potential, and not DFT (140 atoms): 106 s on one shared H100.", "relaxations with a learned potential, and not DFT (140 atoms): 1 s on one shared H100.", "rev-vdW-DF2 relaxation of a slab in our DFT code, 4 runs (140 atoms): 114 to 231 s each on 16 vCPUs (AMD EPYC).", "rev-vdW-DF2 single point on a slab in our DFT code, with a search for lower electronic states, 4 runs (140 to 159 atoms): 67 to 1,032 s each on 16 vCPUs (AMD EPYC, Intel Xeon).", "a search for a fragment's poses with the learned potential PET-MAD (139 atoms): 3,002 s on 16 vCPUs (Intel Xeon).", "a search for a step's saddles with the learned potential PET-MAD, 2 runs (139 to 159 atoms): 2,779 to 3,908 s each on 16 vCPUs (Intel Xeon).", "a search for a fragment's poses among spectators with the learned potential PET-MAD (159 atoms): 2,738 s on 16 vCPUs (Intel Xeon).", "rev-vdW-DF2 search for a saddle and its ends in our DFT code, with the learned potential PET-MAD choosing the steps (159 atoms): 5,171 s on 16 vCPUs (Intel Xeon).", "r²SCAN+rVV10 single point on a slab in our DFT code, with a search for lower electronic states, 2 runs (140 to 159 atoms): 243 to 270 s each on 16 vCPUs (AMD EPYC).", "optB88-vdW single point on a slab in our DFT code, with a search for lower electronic states, 2 runs (140 to 159 atoms): 122 to 126 s each on 16 vCPUs (Intel Xeon).", "RPBE single point on a slab in our DFT code, with a search for lower electronic states, 2 runs (140 to 159 atoms): 94 to 112 s each on 16 vCPUs (AMD EPYC, Intel Xeon).", "rev-vdW-DF2 force constants of an adsorbate by finite differences in our DFT code, 4 runs (159 atoms): 1,720 to 2,901 s each on 16 vCPUs (AMD EPYC, Intel Xeon)."]}